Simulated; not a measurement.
{"formula": "TlSb(AsO4)2", "space_group": "P-3", "property": "lattice thermal conductivity", "of": {"temperature_K": 600}, "method": {"name": "the phonons' Boltzmann equation by relaxation times, with three-phonon and isotope scattering, and wave-like tunnelling between branches, on forces from r²SCAN", "program": "The DFT code and phono3py 4.13, with our own scripts for the force constants", "known_error": "In our tests near 300 K, some in PBEsol, crystals that were too anharmonic for this method or had imaginary modes came out at 0.3 to 4 times the measured value."}, "notes": ["The crystal is taken as perfectly ordered, and any mixing of its elements on one kind of site, as in a solid solution, would usually lower the conductivity, and greatly if their masses differ widely.", "Wavevectors q are in the reciprocal axes of the conventional cell.", "The vibrations are calculated without spin–orbit coupling, which can shift them with such heavy atoms.", "The remaining notes are on the crystal's structure and ground state.", "The gap in r²SCAN is typically 20 to 30% too narrow, by our tests."], "caution": "Some of these results are doubtful; see the notes after them.", "values": {"conductivity_W_per_m_K": null}, "structure": {"cell": {"a": 4.949, "c": 8.896}, "sites": [["Tl", "1a", 0, 0, 0], ["Sb", "1b", 0, 0, 0.5], ["As", "2d", "1/3", "2/3", 0.297], ["O", "2d", "1/3", "2/3", 0.1137], ["O", "6g", 0.0261, 0.3319, 0.3679]], "relaxed_in": "r²SCAN", "starting_structure": "a calculated one, made by putting other elements into a structure from the Materials Project or the Crystallography Open Database and relaxing it with the learned potential PET-OMat"}, "ground_state": {"method": "r²SCAN", "program": "dft", "energy_above_hull_meV_per_atom": 0, "magnetic_order": "none"}, "notes_on_the_results": {"notes": ["The conductivity isn't settled, since the fitted force constants give imaginary phonons, among them one of 10i cm⁻¹ at q = (1/4, −1/12, 1/12) (in the Brillouin zone of P-3), moving the atoms mostly perpendicular to c, with 96% of its kinetic energy on Tl, so the crystal may be unstable at 0 K in this method, though the error from the fit or the k-points can be as large in a soft mode.", "With the imaginary modes simply left out, phono3py gives 0.94 W/(m K) at 600 K, as a mean over directions, with principal values from 0.83 to 1.00. That is by relaxation times and tunnelling, and without four-phonon scattering. It may be far off, and counts as no value. In our test in DFT, five real crystals with modes of up to 110i cm⁻¹ came out at 0.3 to 1.9 times their measured conductivities.", "Its harmonic spectrum, by frozen waves, leaves it unsettled whether any mode is imaginary. The lowest came out at 4i cm⁻¹ at M."]}, "run_times": {"this_property": ["Drawing of randomly displaced supercells: 2 s on 4 vCPUs (AMD EPYC).", "r²SCAN single point, 72 runs: from 14 s (36 atoms, 2×2×2 k-mesh) to 41 s (60 atoms, 4 k-points) on 4 vCPUs, summing to 29 min.", "r²SCAN single point, 50 runs: from 5 s to 23 s (both of those: 48 atoms, 2×2×2 k-mesh) on 16 vCPUs, summing to 9.6 min.", "r²SCAN DFPT permittivity and Born charges with their ground state (12 atoms, 75 k-points, further k-points of its own for the field's response): 18 s on 16 vCPUs (Intel Xeon).", "phono3py, harmonic phonons, after a fit of force constants to given forces (12 atoms, 847 q-points): 49 s on 16 vCPUs (AMD EPYC).", "phono3py, phonon Boltzmann transport by relaxation times with three-phonon scattering, after a fit of force constants to given forces (12 atoms, 847 q-points): 3.8 min on 16 vCPUs (AMD EPYC).", "Together these used 5.8 vCPU-hours."]}}